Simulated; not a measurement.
{"formula": "Ba2AgAu4Sn3", "space_group": "P-4m2", "property": "plasma frequency and Fermi velocity", "method": {"name": "r²SCAN", "program": "The DFT code and BoltzTraP2 26.3.1", "known_error": "In our tests on 28 metals, its plasma frequencies missed the measured ones by 13% in the median and were mostly too high, most of all in the magnets Fe and FeSn, at 1.7 and 2.6 times the measured."}, "notes": ["BoltzTraP2 interpolated the bands from 216 irreducible k-points. The sums over the Fermi surface are at 300 K, without spin–orbit coupling. The plasma frequency is Drude's, unscreened. All electrons are taken to have one mean free path λ, which isn't calculated. Correlations that make electrons heavier are left out."], "structure": {"cell": {"a": 4.853, "c": 10.961}, "sites": [["Ba", "2g", 0, 0.5, 0.25], ["Ag", "1a", 0, 0, 0], ["Au", "1c", 0.5, 0.5, 0.5], ["Au", "1d", 0, 0, 0.5], ["Au", "2g", 0, 0.5, 0.8743], ["Sn", "1b", 0.5, 0.5, 0], ["Sn", "2g", 0, 0.5, 0.6251]], "relaxed_in": "r²SCAN", "starting_structure": "a calculated one from the Alexandria database"}, "values": {"plasma_frequency_eV": 4.11, "rms_fermi_velocity_1e5_m_per_s": 6.4, "resistivity_times_mean_free_path_1e-16_ohm_m2": 20.1, "lowest_plasma_frequency_eV": 2.92, "highest_plasma_frequency_eV": 4.59, "resistivity_times_mean_free_path_along_best_axis_1e-16_ohm_m2": 15.9, "resistivity_times_mean_free_path_along_worst_axis_1e-16_ohm_m2": 42.8}, "ground_state": {"method": "r²SCAN", "program": "dft", "energy_above_hull_meV_per_atom": 4, "magnetic_order": "none"}, "notes_on_the_results": {"notes": ["The plasma frequency is 4.59 eV in the ab plane and 2.92 along c, with a root mean square of 4.11. On their own k-mesh, these sums have 0.41 states per eV and atom at the Fermi level.", "The resistivity times λ is 15.9 × 10⁻¹⁶ Ω m² in the ab plane and 42.8 along c, with a harmonic mean of 20.1."]}, "run_times": {"this_property": ["r²SCAN single point with band energies (10 atoms, 192 k-points, bands at 40 k-points): 38 s on 4 vCPUs (AMD EPYC).", "r²SCAN single point with band energies, 4 runs (10 atoms, 192 k-points): from 16 s (bands at 90 k-points) to 48 s (bands at 320 k-points) on 16 vCPUs (AMD EPYC), summing to 2.3 min.", "BoltzTraP2, band interpolation and Boltzmann transport, 3 runs (10 atoms, 6 bands): from 6 s (40 irreducible k-points) to 7 s (216 irreducible k-points) on 4 vCPUs (AMD EPYC), summing to 20 s.", "Together these used 40 vCPU-minutes."]}}